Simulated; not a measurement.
{"formula": "Ti6ZnBi", "space_group": "Pm-3", "property": "magnetic ordering temperature, exchange couplings and magnons", "method": {"name": "r²SCAN linear response, with a classical Monte Carlo", "program": "The DFT code and UppASD 6.0.2"}, "notes": ["The spins are turned slightly, with all the electrons free to relax, and the energy is mapped on E = −Σ J e·e over pairs of unit vectors, so a positive J favours parallel spins.", "The model leaves out anisotropy, which can hold a collinear order against a small gain.", "The Curie–Weiss temperature is much rougher than an ordering temperature, and can have the wrong sign where couplings compete.", "A coupling's neighbours are the number of such pairs that an atom of its first site has, on average.", "The values leave out spin–orbit coupling.", "The remaining notes are on the crystal's structure and ground state.", "r²SCAN can give a metal moments that are too large, or that the real one lacks, and can choose the wrong order."], "caution": "Some of these results are doubtful; see the notes after them.", "structure": {"cell": {"a": 5.194}, "sites": [["Ti", "6f", 0.2401, 0, 0.5], ["Zn", "1a", 0, 0, 0], ["Bi", "1b", 0.5, 0.5, 0.5]], "relaxed_in": "r²SCAN", "starting_structure": "a calculated one from the Open Quantum Materials Database"}, "values": {"neel_temperature_K": null, "mean_field_temperature_K": null, "curie_weiss_temperature_K": 442, "model_keeps_the_order": false, "magnon_bandwidth_meV": null, "mean_spins_with_what_they_induce_μB": {"Ti": 0.91}, "chief_couplings": [{"pair": "Ti–Ti", "distance_Å": 2.49, "neighbours": 1, "spins": "parallel", "J_meV": 3.37}, {"pair": "Ti–Ti", "distance_Å": 2.7, "neighbours": 1, "spins": "opposed", "J_meV": -7.01}, {"pair": "Ti–Ti", "distance_Å": 3.18, "neighbours": 4, "spins": "half opposed", "J_meV": 6.78}, {"pair": "Ti–Ti", "distance_Å": 3.18, "neighbours": 4, "spins": "half opposed", "J_meV": 3.81}, {"pair": "Ti–Ti", "distance_Å": 4.8, "neighbours": 8, "spins": "half opposed", "J_meV": {"from": 3.21, "to": 4.78}}, {"pair": "Ti–Ti", "distance_Å": 4.91, "neighbours": 6, "spins": "67% opposed", "J_meV": 5.12}, {"pair": "Ti–Ti", "distance_Å": 4.91, "neighbours": 2, "spins": "parallel", "J_meV": 3.31}, {"pair": "Ti–Ti", "distance_Å": 5.19, "neighbours": 4, "spins": "opposed", "J_meV": 5.72}, {"pair": "Ti–Ti", "distance_Å": 5.19, "neighbours": 2, "spins": "opposed", "J_meV": -4.05}, {"pair": "Ti–Ti", "distance_Å": 5.76, "neighbours": 2, "spins": "opposed", "J_meV": -2.9}, {"pair": "Ti–Ti", "distance_Å": 5.76, "neighbours": 1, "spins": "opposed", "J_meV": -1.3}, {"pair": "Ti–Ti", "distance_Å": 5.76, "neighbours": 1, "spins": "opposed", "J_meV": 0.29}]}, "ground_state": {"method": "r²SCAN", "program": "dft", "energy_above_hull_meV_per_atom": 41, "magnetic_order": "antiferromagnetic", "kind_of_order_is_decided_in_this_method": false}, "notes_on_the_results": {"notes": ["The state that began with all its spins parallel has moments of quite other sizes, and lies 3.4 meV per spin above this order in r²SCAN, which is far more than in the model. So its spins don't follow the model, and none of these values can be relied on.", "In this calculation it is a metal.", "All of one atom's couplings add up to: Ti +1.50 meV. In such a sum each counts as positive where it favours this order. The model fades them out between 12 and 24 Å, and each sum is of the faded ones, though the chief couplings are given whole. Couplings that aren't listed change these sums markedly. Pairs that the crystal's symmetry relates have different couplings in this order, which no Heisenberg model on a rigid lattice would give. One cause may be that the order strains the cell, so that the pairs' lengths differ from those listed by up to 0.05 Å. The couplings are therefore averaged, and then add up to: Ti +11.5 meV. In the model, parallel spins lie 51 meV per spin below this order, with the structure held.", "Cooled in UppASD, the model ends in another collinear order, 51 meV per spin below this order. That gain is 90.0% of the cooled state's energy. In that state the Ti–Ti pairs at 3.18 Å that are opposed in this order have a mean cosine of +1.00, and the Ti–Ti pairs at 5.19 Å that are opposed in this order have a mean cosine of +1.00. That is for the averaged couplings. With those that were calculated, a small turn lowers this order's energy markedly, so a canted state or another order may lie lower.", "In a classical Monte Carlo (UppASD) the cooled state orders at 377 K, against 442 K in mean field. Since that state isn't the collinear order that was calculated, neither of its temperatures is given as a value. Couplings from small turns may not hold so far from the calculated order, so they suggest only that turning some spins would lower it. Moments this small change their size as they turn, which the model leaves out, so the temperatures may be wrong by a factor of two or more.", "The response is on a k-mesh of 343 points, with a smearing of 0.1 eV.", "A metal's distant couplings converge slowly. In our test on 142 metals of up to 16 atoms, by the force theorem, a k-mesh 1.5 times as fine, with the couplings faded out by 36 Å, changed the mean-field temperature by a median 1%. It changed those stiffnesses and magnon speeds that we would give as values by a median 3%, and one in ten by over 14%, and it reversed the order's stability against small turns in 9 of the metals.", "The remaining notes are on the crystal's structure and ground state.", "The magnetic order is undecided, since the lowest states are too close to rank with confidence.", "In its magnetic order, a distortion strains the crystal by up to 0.2% and shifts atoms by up to 0.03 Å, which is averaged out in the structure that is given."]}, "run_times": {"this_property": ["r²SCAN single point (16 atoms, 4×4×4 k-mesh, spin-polarised, light settings): 15 s on 4 vCPUs (AMD EPYC).", "r²SCAN single point with exchange couplings (16 atoms, 7×7×7 k-mesh, spin-polarised): 53 min on 16 vCPUs (Intel Xeon).", "UppASD, classical Heisenberg Monte Carlo temperature scan with the model's ground state (12 spins and 15,000 couplings per cell, supercells of some thousands of spins): 10 min on 4 vCPUs (Intel Xeon).", "Together these used 15 vCPU-hours."]}}